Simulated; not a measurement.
{"formula": "Zr2NiN", "space_group": "Cmcm", "property": "optical response and colour of a metal", "method": {"name": "r²SCAN", "program": "dft", "known_error": "In our tests on 21 metals, its reflectance near 633 nm missed the measured one by 4 percentage points in the median, but by 19 to 28 in copper, TiN and AuAl₂, and in an earlier test by 38 in VN."}, "notes": ["The spectrum is that of independent particles, without local fields or spin–orbit coupling. The free electrons' damping isn't calculated, but taken as 0.1 eV. The transitions between bands are smeared by 0.1 eV, and their lifetimes, which would smooth peaks and dips, are left out.", "A reflectance is a flat surface's at normal incidence, and the colour is that of its mirror reflection in daylight. They and ε are means over polarisations. The film is free-standing and has that mean ε, and the sunlight is AM1.5G. The sphere is far smaller than the wavelength, and a value for a range is a mean over photon energy.", "The lowest plasmon is taken as the first energy at which ε₁ rises through zero with an ε₂ under 2, or under 5 if that zero is sharp. The strongest peak of energy loss can lie far higher. Over 8 eV ε₁ often grazes zero, so the plasmon can be many eV wide, and another zero could have counted. Its energy hasn't been tested against measurement."], "values": {"unscreened_plasma_energy_of_free_electrons_eV": 3.92, "least_unscreened_plasma_energy_over_polarisations_eV": 3.26, "polarisation_of_plasmon_and_onset": "along a", "lowest_plasmon_eV": 14.45, "interband_onset_eV": null, "reflectance_percent": {"450 nm": 45, "550 nm": 47, "633 nm": 50, "650 nm": 52}, "permittivity_at_633_nm": {"ε1": 0.27, "ε2": 16}, "interband_ε2": {"0.5 eV": 36, "0.75 eV": 37, "1 eV": 26, "1.25 eV": 25, "1.5 eV": 19, "2 eV": 15, "3 eV": 14, "5 eV": 9.2}, "colour_CIELAB": {"L*": 74, "a*": 1, "b*": 1, "C*": 1}, "sunlight_absorbed_by_an_opaque_piece_percent": 47, "daylight_through_a_10_nm_film_percent": 29, "width_of_hyperbolic_range_eV": 0.0, "absorption_of_a_small_sphere_in_water_um2_per_um3": {"400 to 700 nm": 15, "700 to 1350 nm": 6.0}, "mean_interband_ε2_from_800_to_2500_nm": 28}, "structure": {"cell": {"a": 3.252, "b": 15.837, "c": 4.496}, "sites": [["Zr", "4c", 0, 0.0891, 0.25], ["Zr", "4c", 0, 0.2948, 0.25], ["Ni", "4c", 0, 0.4613, 0.25], ["N", "4c", 0, 0.6961, 0.25]], "relaxed_in": "r²SCAN", "starting_structure": "a guess, made by putting other elements into a structure that a learned potential had relaxed, and scaling its cell"}, "ground_state": {"method": "r²SCAN", "program": "dft", "energy_above_hull_meV_per_atom": 89, "magnetic_order": "none"}, "notes_on_the_results": {"notes": ["The free electrons' plasma energy is 3.92 eV (4.4 along a, 4.0 along b and 3.3 along c). The plasmon is given for light polarised along a, where the crystal conducts best. That polarisation's ε₁ first rises through zero at 1.47 eV, but with an ε₂ of 18 that is too damped to count as a plasmon. The lowest zero that is sharp, or has little loss, is the plasmon at 14.45 eV.", "For light polarised along a, the ε₂ of the transitions between bands is already over 1 at 0.3 eV, the lowest energy that is looked at, so no onset is given. A clear window, in which it stays under 1 just above the plasmon, is looked for only where the plasmon lies under 5 eV.", "At 633 nm, by axis, ε is −0.33 + 14i along a, 0.29 + 20i along b and 0.86 + 16i along c. Depending on the polarisation, it reflects 48% along a, 53% along b and 49% along c, a contrast of 5 points.", "The absorption of a small sphere of it in water has no strong, clear peak between 0.5 and 5 eV, but rises to 55 μm² per μm³ by 5 eV. The sphere's plasmon needs ε₁ near −3.5 and a small ε₂.", "From 3.39 eV to 4.69 eV, ε₁ is negative for one polarisation and positive for another, and that is the widest of several such stretches. But to count as hyperbolic it has to be larger in size than ε₂ in both, and no such range is 0.05 eV wide. Within that stretch it comes nearest at 3.96 eV, where ε is 2.7 + 11i along a, −1.6 + 12i along b and 1.3 + 11i along c."]}, "run_times": {"this_property": ["r²SCAN single point with independent-particle optics (8 atoms, 560 k-points, 280-point k-mesh for the optics, 114 bands, k·p interpolation between the k-points): 2.2 min on 4 vCPUs (Intel Xeon)."]}}